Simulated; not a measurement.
{"formula": "LaCe2Y3S6", "space_group": "C2/m", "property": "magnetic ground state among collinear orders", "method": {"name": "r²SCAN", "program": "dft", "known_error": "On compounds of Ce, Yb and the actinides in our tests, it told rightly whether a magnet has a net moment or is an antiferromagnet in 29 of 41, and gave moments to 30 of 43 that have no magnetic order. Its competing phases and elements may have used any of our builds. Put on one zero, their energies agreed within 0.13 meV per atom in nine of ten, but about one magnetic run in fifty ended in another state."}, "notes": ["The moments are spins alone, and a site's is that within a sphere whose radius is about 0.4 of its atom's shortest bond.", "r²SCAN leaves the 4f electron of trivalent Ce at the Fermi level, which can make an insulator a metal. A partly filled 4f shell has several states in r²SCAN, and a calculation can end in one that is up to 0.1 eV per atom above the lowest.", "r²SCAN can give a metal moments that are too large, or that the real one lacks, and can choose the wrong order.", "The moment on Ce is the spin alone, without the orbital moment, which opposes the spin and is usually larger."], "caution": "Some of these results are doubtful; see the notes after them.", "structure": {"cell": {"a": 6.877, "b": 11.988, "c": 7.051, "beta": 109.22}, "sites": [["La", "2a", 0, 0, 0], ["Ce", "4g", 0, 0.3334, 0], ["Y", "2d", 0, 0.5, 0.5], ["Y", "4h", 0, 0.1655, 0.5], ["S", "4i", 0.2464, 0, 0.7323], ["S", "8j", 0.2425, 0.3322, 0.7316]], "relaxed_in": "r²SCAN", "starting_structure": "a calculated one from the Alexandria database"}, "values": {"magnetic_order": "antiferromagnetic", "kind_of_order_is_decided_in_this_method": true, "net_moment_μB_per_formula_unit": 0.0, "site_moments_μB": {"Ce": [1.04, -1.04]}, "list_of_orders": [{"order": "spins opposed in half of the Ce–Ce pairs at 3.98 Å, all at 4.00 Å and 3/4 at 7.03 Å", "energy_meV_per_magnetic_atom": -26}, {"order": "spins opposed in half of the Ce–Ce pairs at 3.98 Å, none at 4.00 Å and 3/4 at 7.03 Å", "energy_meV_per_magnetic_atom": -18.5}, {"order": "the ground state's order (spins opposed in all of the Ce–Ce pairs at 3.98 Å, none at 4.00 Å and half at 7.03 Å)", "energy_meV_per_magnetic_atom": -17.7}, {"order": "spins opposed in half of the Ce–Ce pairs at 3.98 Å, all at 4.00 Å and 1/4 at 7.03 Å", "energy_meV_per_magnetic_atom": -15.6}, {"order": "parallel spins", "energy_meV_per_magnetic_atom": 0}]}, "ground_state": {"method": "r²SCAN", "program": "dft", "energy_above_hull_meV_per_atom": 1}, "notes_on_the_results": {"notes": ["By their coarse meshes of k-points, the list's energies can be several meV off.", "Spins are opposed in all of the Ce–Ce pairs at 3.98 Å and in none at 3.99 Å.", "This is the lowest state found from 13 collinear starts. The list's distances and energies, per Ce, are from rougher runs with fewer k-points, on the structure relaxed from parallel spins. With the two compared states relaxed and with the full k-points, this state lies 11.2 meV per Ce below parallel spins. The order that is lowest in the list ends 0.2 meV per Ce above this one. The list leaves out further states, from −13.7 up."]}}